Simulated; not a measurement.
{"formula": "As2Se3", "space_group": "R-3m", "property": "refractive index and optical absorption", "method": {"name": "r²SCAN+rVV10 by independent particles, moved to HSE06's gap, without excitons, local fields, phonons or spin–orbit coupling", "program": "dft", "known_error": "In our tests on 54 crystals with direct gaps over 1.2 eV, it missed the refractive index measured below the gap by 3% on average, while Abbe numbers were about a quarter too high, and absorption near the edge was often only half the measured."}, "notes": ["Local fields would lower the index and the absorption most for light polarised perpendicular to its layers. In our tests on four layered semiconductors, that index less the one within the layers was 0.2 to 0.6 too high, so a large birefringence may be half the real one, and a small one many times too small or of the wrong sign."], "caution": "Some of these results are doubtful; see the notes after them.", "values": {"refractive_index_at_long_wavelengths": 5.37, "electronic_permittivity": 28.8, "refractive_index_at_589_nm": 6.03, "refractive_index_at_589_nm_by_polarisation": {"across c": 6.14, "along c": 6.15}, "birefringence_at_long_wavelengths": 0.64, "birefringence_at_589_nm": 0.008, "abbe_number": null, "onset_of_direct_absorption_at_1_per_μm_eV": 0.98, "onset_above_band_gap_eV": 0.17, "onset_of_direct_absorption_at_10_per_μm_eV": 1.26, "direct_absorption_at_589_nm_per_μm": 71, "efficiency_of_an_ideal_solar_cell_0.5_μm_thick_by_direct_absorption_percent": 24.1}, "measured": ["Measured on As2Se3 (phase not stated): electronic permittivity 10.5 (along a, 300 K).", "Measured on As2Se3 (amorphous): refractive index 2.83 (at 1550 nm, annealed glass).", "Measured on As2Se3 (amorphous): refractive index 2.7789 (at 10000 nm).", "Measured on As2Se3 (phase not stated): refractive index 2.7 (single crystal, at 100000 nm, along c).", "Measured on As2Se3 (amorphous): refractive index 2.9 (at 1060 nm, 298 K).", "Measured on As2Se3 (amorphous): refractive index 2.784 (at 8000 nm).", "Measured on As2Se3 (phase not stated): refractive index 2.9 (single crystal, at 20000 nm, along c).", "Measured on As2Se3 (amorphous): refractive index 2.8 (at 1550 nm, approximate value)."], "structure": {"cell": {"a": 3.772, "c": 28.113}, "sites": [["As", "6c", 0, 0, 0.3956], ["Se", "3a", 0, 0, 0], ["Se", "6c", 0, 0, 0.2193]], "relaxed_in": "r²SCAN+rVV10", "starting_structure": "a calculated one from the Open Quantum Materials Database"}, "ground_state": {"method": "r²SCAN+rVV10", "program": "dft", "energy_above_hull_meV_per_atom": 36, "magnetic_order": "none"}, "notes_on_the_results": {"notes": ["Every transition is moved up by 0.24 eV, which makes the least direct gap 0.81 eV, as in HSE06. That is also its band gap.", "The transition across r²SCAN+rVV10's least direct gap, at Γ, is weak: its Kane energy 2|p|²/m is 0.55 eV, as a mean over polarisations (0.00 across c and 1.7 along c). The first transition at that point whose mean Kane energy is 1 eV or more lies 0.38 eV higher.", "The polarisations' onsets lie close together: their spread, from where one reaches 1 per μm to where all do, is 0.04 eV.", "Up to 8 eV, the mean ε₂, smoothed, has peaks of 53 at 2.7 eV and 2.6 at 7.3 eV.", "Light of 589 nm lies above the direct gap, so the index there is the real part of a complex one, which we haven't tested and which can change fast with the wavelength. The mean index doesn't rise from 656 nm to 486, where it is 6.51 and 6.00, so it has no Abbe number.", "Sunlight (AM1.5G) offers 54.1 mA/cm² above the band gap of 0.81 eV, of which a film 500 nm thick on a mirror, with no reflection at its front, absorbs 50.2. With only the radiative loss of a perfect absorber with that gap, a film's efficiency would be 24.1%.", "Spin–orbit coupling, which is left out, narrows the band gap by 0.06 eV, and may move the onsets by as much.", "The onsets share the error of HSE06's gap. In our tests on 27 semiconductors to which it gave under 1 eV, HSE06 missed the measured gap by 0.2 eV on average.", "The remaining notes are on the crystal's structure and ground state.", "The crystal lies 36 meV per atom above another structure of this formula, a measured one (COD 9011471) in space group P2_1/c.", "At its size, the gap in r²SCAN+rVV10 is typically 20 to 40% too narrow, by our tests, and can be under half the real one."]}, "run_times": {"this_property": ["HSE06 single point with band energies (5 atoms, 144 k-points, bands at 6 k-points): 15 s on 16 vCPUs (AMD EPYC).", "r²SCAN+rVV10 single point with independent-particle optics, 2 runs (5 atoms, 432 k-points): 20 s (1 k-point for the optics, 9 empty bands) and 5.1 min (23 empty bands) on 4 vCPUs.", "Together these used 26 vCPU-minutes."]}}